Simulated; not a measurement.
{"formula": "Ga3AlN4", "space_group": "Pm", "property": "band gap", "method": {"name": "HSE06, without phonons or spin–orbit coupling, but for the values that name the coupling", "program": "dft", "known_error": "In our tests on 150 semiconductors to which it gave 1 to 4 eV, HSE06 missed the measured gap by 0.3 eV on average, and was up to about 1 eV too narrow in ionic ones."}, "values": {"band_gap_eV": 3.72, "gap_type": "direct", "valence_top_at": "Γ", "conduction_bottom_at": "Γ", "least_direct_gap_eV": 3.72, "band_gap_with_spin_orbit_eV": 3.72}, "measured": ["Measured on AlGa3N4 (alloy, P63mc): band gap 3.95 eV (film, 106 nm, 300 K, spectroscopic ellipsometry).", "Measured on Al0.25Ga0.75N (alloy): optical gap 4.2 eV (film, nanostructure, 10 K, approximate absorption edge, waveguide layer in GaN quantum dot heterostructure, photoluminescence excitation).", "Measured on Al0.25Ga0.75N (alloy, amorphous): optical gap 4.1 eV (film, from transmission cutoff near 300 nm, UV-visible transmission)."], "structure": {"cell": {"a": 5.139, "b": 3.163, "c": 5.477, "beta": 90.04}, "sites": [["Ga", "1a", 0, 0, 0], ["Ga", "1a", 0.4993, 0, 0.6653], ["Ga", "1b", 0.0001, 0.5, 0.4964], ["Al", "1b", 0.4987, 0.5, 0.1642], ["N", "1a", 0.3819, 0, 0.0055], ["N", "1a", 0.879, 0, 0.6653], ["N", "1b", 0.3798, 0.5, 0.4909], ["N", "1b", 0.8675, 0.5, 0.1642]], "relaxed_in": "r²SCAN", "starting_structure": "a calculated one from the Materials Project"}, "ground_state": {"method": "r²SCAN", "program": "dft", "energy_above_hull_meV_per_atom": 4, "band_gap_eV": 2.89, "magnetic_order": "none"}, "notes_on_the_results": {"notes": ["Spin–orbit coupling doesn't change the gap in r²SCAN on this structure, and so is taken not to change HSE06's.", "The remaining notes are on the crystal's structure and ground state.", "An estimate puts this formula's other structure higher. It rests on a stored DFT result in the DFT code's r²SCAN."]}, "run_times": {"this_property": ["HSE06 single point with band energies (8 atoms, 108 k-points, bands at 1 k-point): 24 s on 16 vCPUs (AMD EPYC).", "r²SCAN+SOC single point with band energies (8 atoms, 90 k-points, with a search for the band edges): 39 s on 16 vCPUs (AMD EPYC).", "Together these used 17 vCPU-minutes.", "Of these, the runs added for a study of the band edges with spin–orbit coupling used 10 vCPU-minutes."]}}